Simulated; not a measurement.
{"formula": "RbCdInCl6", "space_group": "P312", "property": "effective masses", "method": {"name": "r²SCAN+rVV10 without spin–orbit coupling or phonons, as the bare bands' conductivity masses, averaged over each edge's carriers at 300 K", "program": "The DFT code and BoltzTraP2 26.3.1", "known_error": "We have no test on bands as narrow as its holes', whose masses depend strongly on the functional, and whose real carriers often hop as small polarons, while in our tests the electrons' masses of 12 semiconductors were 8% off HSE06's."}, "notes": ["A carrier's mass is the harmonic mean over directions.", "The distance to the next band is the least at one k-point, among the states within 0.1 eV of the edge.", "Values are capped at 50 mₑ. A heavier mass is only rough, and the interpolation's noise can make it far too light.", "Coordinates of k are in the reciprocal axes of the conventional cell.", "The remaining notes are on the crystal's structure and ground state.", "The gap of a halide in r²SCAN+rVV10 is typically 25 to 35% too narrow, by our tests."], "values": {"electron_mass_mₑ": 0.7, "electron_density_of_states_mass_mₑ": 0.66, "effective_density_of_conduction_states_at_300_K_per_cm3": 1.3e+19, "conduction_bottom_at": "Γ", "distance_to_the_next_conduction_band_eV": 1.13, "hole_mass_mₑ": 9.3, "hole_masses_by_direction_mₑ": {"in the ab plane": 6.5, "along c": "over 50"}, "hole_density_of_states_mass_mₑ": 21, "effective_density_of_valence_states_at_300_K_per_cm3": 2.4e+21, "valence_top_at": "near k = (0, 0, 0.22)", "distance_to_the_next_valence_band_eV": 0.0}, "structure": {"cell": {"a": 6.677, "c": 7.128}, "sites": [["Rb", "1a", 0, 0, 0], ["Cd", "1d", "1/3", "2/3", 0.5], ["In", "1f", "2/3", "1/3", 0.5], ["Cl", "6l", 0.3749, 0.0111, 0.7067]], "relaxed_in": "r²SCAN+rVV10", "starting_structure": "a calculated one from the Alexandria database"}, "ground_state": {"method": "r²SCAN+rVV10", "program": "dft", "energy_above_hull_meV_per_atom": 15, "magnetic_order": "none"}, "notes_on_the_results": {"notes": ["Holes, whose edge lies at a point near k = (0, 0, 0.22): 6.54 mₑ in the ab plane and 55 along c, with a harmonic mean of 9.26. Their density-of-states mass, with all bands and valleys, is 20.8 mₑ. At the edge's own wavevector, the next band lies 0.03 eV lower. Among the states within 0.1 eV of the edge, that vertical distance falls to zero."]}, "run_times": {"this_property": ["r²SCAN+rVV10 single point with band energies, 3 runs (9 atoms, 4×4×4 k-mesh): from 11 s (bands at 26 k-points) to 25 s (bands at 34 k-points) on 4 vCPUs, summing to 49 s.", "r²SCAN+rVV10 single point with band energies, 3 runs (9 atoms, 4×4×4 k-mesh): from 8 s (bands at 154 k-points) to 16 s (bands at 320 k-points) on 16 vCPUs, summing to 40 s.", "BoltzTraP2, band interpolation and Boltzmann transport (9 atoms, 7 bands, 182 irreducible k-points): 4 s on 4 vCPUs (Intel Xeon).", "Together these used 14 vCPU-minutes."]}}